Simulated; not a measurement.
{"formula": "K3LiPu2O6", "space_group": "C2/m", "property": "magnetic ground state among collinear orders", "method": {"name": "r²SCAN", "program": "dft", "known_error": "On compounds of Ce, Yb and the actinides in our tests, it told rightly whether a magnet has a net moment or is an antiferromagnet in 29 of 41, and gave moments to 30 of 43 that have no magnetic order."}, "notes": ["The moments are spins alone, and a site's is that within a sphere whose radius is about 0.4 of its atom's shortest bond.", "A label such as O2 counts that element's sites, in the structure's order.", "The values with spin–orbit coupling rest on a further run, with no atom moved and the spins started along c. All the others leave it out. A small change in an actinide's spin doesn't show that the coupling matters little.", "A partly filled 5f shell has several states in r²SCAN, and a calculation can end in one that is up to 0.1 eV per atom above the lowest, with another gap and another ranking of the magnetic orders.", "The moments on plutonium are the spins alone, without the orbital moment, which opposes the spin and is usually as large or larger. The real moments on plutonium, and their order, may be quite different, or they may vanish.", "r²SCAN puts the filled 5f levels of plutonium too high and the empty ones too low, so the real gap may be much wider than r²SCAN's, as it was by 1.5 to 2 eV in our tests of three dioxides.", "With spin–orbit coupling a gap in r²SCAN is usually too narrow, so it needn't be nearer the real one than the gap without."], "caution": "Some of these results are doubtful; see the notes after them.", "structure": {"cell": {"a": 5.92, "b": 10.498, "c": 6.433, "beta": 107.33}, "sites": [["K", "2a", 0, 0, 0], ["K", "4g", 0, 0.3459, 0], ["Li", "2d", 0, 0.5, 0.5], ["Pu", "4h", 0, 0.1656, 0.5], ["O", "4i", 0.2098, 0, 0.6849], ["O", "8j", 0.2449, 0.3192, 0.6927]], "relaxed_in": "r²SCAN", "starting_structure": "a calculated one from the Alexandria database"}, "values": {"magnetic_order": "antiferromagnetic", "kind_of_order_is_decided_in_this_method": true, "net_moment_μB_per_formula_unit": 0.0, "site_moments_μB": {"Pu": [3.56, -3.56], "O2": [0.06, -0.06]}, "with_spin_orbit": {"sizes_of_spin_moments_μB": {"Pu": 3.4}}, "without_it_on_the_same_k_points": {"sizes_of_spin_moments_μB": {"Pu": 3.56}}, "list_of_orders": [{"order": "the ground state's order (spins opposed in none of the Pu–Pu pairs at 3.45 Å, all at 3.49 Å and none at 6.43 Å)", "energy_meV_per_magnetic_atom": -0.8}, {"order": "spins opposed in none of the Pu–Pu pairs at 3.45 Å, all at 3.49 Å and all at 6.43 Å", "energy_meV_per_magnetic_atom": -0.8}, {"order": "parallel spins", "energy_meV_per_magnetic_atom": 0}, {"order": "spins opposed in none of the Pu–Pu pairs at 3.45 Å, none at 3.49 Å and all at 6.43 Å", "energy_meV_per_magnetic_atom": 0.0}, {"order": "spins opposed in all of the Pu–Pu pairs at 3.45 Å, all at 3.49 Å and all at 6.43 Å", "energy_meV_per_magnetic_atom": 36}]}, "ground_state": {"method": "r²SCAN", "program": "dft", "energy_above_hull_meV_per_atom": 38}, "notes_on_the_results": {"notes": ["By their coarse meshes of k-points, the list's energies can be several meV off.", "Spins are parallel out to 3.45 Å, and opposed in all of the Pu–Pu pairs at 3.48 Å. The spins form (010) layers 1.8 to 3.5 Å apart, two up and two down.", "This is the lowest state found from 13 collinear starts. The list's distances and energies, per Pu, are from rougher runs with fewer k-points, on the structure relaxed from parallel spins. With the two compared states relaxed and with the full k-points, this state lies 1.3 meV per Pu below parallel spins. The list leaves out further states, from +10.0 up.", "A run with spin–orbit coupling can settle in several states, so it was started both afresh and from the saved density of a run without the coupling. The start from the density gives the values with the coupling, since it ended 33 meV per Pu atom below the fresh start, which had a gap of 0.77 eV. These starts can't rule out a still lower state. Each run that read the density was on the DFT code, and its time includes a repeat of the run that saved it."]}}